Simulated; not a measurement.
{"material": "amorphous SiO₂/largely crystalline HfO₂ with an oxide layer of 75% Pr and 25% Sr", "family": "dipole layers between amorphous silica and largely crystalline hafnia", "design": {"dopant": "Sr", "codopant": "Pr", "share": 75}, "added_cations_1e14_per_cm2": {"Pr": 5.44, "Sr": 1.81}, "method": "Learned potentials made this structure. NEP89 quenched the two films, and PET-MAD relaxed them, and then, with every mass set to 25 u, melted the middle of the stack at 5000 K, held it at 3200 K for 4.5 ps, cooled it to 1400 K in 9 ps and then to 100 K, and relaxed it. r²SCAN in our DFT code at 500 eV (PAW, Γ point, dipole correction) then relaxed it for up to 12 steps, towards 0.12 eV/Å. Atoms tagged 0 stayed where the potentials put them, and those tagged 2 moved as one body. The undoped stacks' and crystalline oxides' values were calculated beforehand in our DFT code, with the same PAW files. A threshold shift is the vacuum step of a blank, which is the same stack with a layer of HfO₂, less this stack's. The learned potential is poor for open 4f shells, so it melted La in place of Pr, and only the DFT relaxation tells the two apart. There Pr is trivalent, with its 4f electrons held in the core, so their levels are left out of the gap.", "check_against_measurements": "This method missed its check: for six elements, differences between mean shifts were 0.32 V off, where 0.25 was allowed and predicting no change gives 0.44. That supports a large change's direction, and not its size. The other quantities are unchecked. No measured shift was compared for Pr. Measured with Sr alone, in other stacks: the most negative of five caps of unknown dose (Kirsch et al., Applied Physics Letters, 2008), whose shifts were 0.25 to 0.6 V in size (Sivasubramani et al., VLSI Symposium 2007).", "limits": "There is no silicon channel, gate metal or fixed charge, and the layer was put at the interface by hand. The potentials have no explicit long-range electrostatics. PET-MAD's energies favour large dipoles more than r²SCAN's do, so it probably exaggerates differences between layers. The slab's free faces can set its gap. The melt's height is fixed by an assumed volume for each oxide, which the added thickness mostly repeats.", "note": "This is one small glass. Its step scatters from glass to glass by 0.6 to 1.2 V, depending on the layer, so only the mean of many is a prediction. A state's shares are as our DFT code divides it among the atoms, and another division would give other shares.", "caution": "Some of these results are doubtful; see the notes after them.", "zero_of_the_shifts": "The blank only adds HfO₂ to HfO₂, which should shift nothing, yet its vacuum step lies 0.26 ± 0.05 V from that of the stack with no layer, for an unknown cause. So the zero of these shifts is unsure by about that much, and those from the blank were mostly more negative than the measured ones.", "threshold_shift_of_all_cells_V": {"mean": -0.801, "standard_error": 0.067, "cells": 128, "mean_from_the_stack_with_no_layer": -0.536}, "r2SCAN": {"vacuum_step_hafnia_less_silica_eV": -0.411, "slab_gap_eV": 4.153, "highest_filled_state_shares": {"O": 0.94, "Si": 0.02, "Hf": 0.01, "Sr": 0.02, "Pr": 0.01}, "lowest_empty_state_shares": {"O": 0.66, "Si": 0.18, "Hf": 0.01, "Sr": 0.03, "Pr": 0.12}, "threshold_shift_V": -1.43, "largest_force_left_eV_per_angstrom": 0.078, "dopants": {"Pr": {"effective_coordination_number": 5.11, "oxygen_bond_angstrom": 2.389, "share_of_its_oxygens_on_Si": 0.53, "share_of_its_oxygens_on_Hf": 0.57}, "Sr": {"effective_coordination_number": 5.55, "oxygen_bond_angstrom": 2.505, "share_of_its_oxygens_on_Si": 0.85, "share_of_its_oxygens_on_Hf": 0.15}}, "Si_O_Si_bridges": 40, "oxygens_on_one_Si": 16, "O_O_bonds": 0}, "structure_from_the_learned_potentials": {"cell_angstrom": [10.5, 10.5, 30.0], "elements": "O Si O Si O O Si Si O Si O Si O O O O Si O O O O Si Si O O O Si O O O O O Si O O O O Si O O O O Si O O Si Si Si O O O Si O O Si O O O O O O Si Si O O O O O Si Si Si Si O Hf O O Hf O O O Hf Hf O O O Hf O Hf O Hf O O Hf O O O O Hf O O O O O Hf Hf O O Hf Hf O O Hf Hf O Hf O O Hf O O O O O O O O Hf O Hf O Hf O O O O O O Hf O O O Hf Hf Hf O O Sr Pr Sr O Pr Pr O O O O O O O O Pr Pr Pr", "tags": "0011100001111100010101111001100101010111011010111111001101100000000000111122222221121211112122221211111121212222222221211112222111221212111121111111111111111111111", "positions_angstrom": [[10.264, 2.8, 5.658], [2.263, 7.018, 7.203], [2.035, 3.843, 12.945], [9.611, 7.427, 14.245], [3.965, 7.442, 11.029], [3.798, 2.827, 8.448], [10.419, 5.594, 7.698], [8.931, 3.667, 6.167], [3.517, 6.931, 6.2], [6.763, 6.274, 13.998], [5.603, 1.875, 10.106], [3.975, 2.078, 9.872], [9.283, 2.632, 10.281], [5.851, 9.853, 11.058], [2.628, 7.058, 8.783], [5.298, 7.05, 8.024], [6.586, 6.3, 8.616], [10.215, 7.518, 18.445], [7.691, 7.498, 8.681], [8.83, 6.38, 10.815], [1.378, 5.684, 7.02], [0.425, 7.731, 16.949], [4.797, 1.22, 14.959], [10.465, 0.379, 10.892], [8.378, 1.0, 12.434], [4.754, 1.205, 6.506], [3.985, 2.627, 6.843], [7.913, 0.489, 9.9], [2.6, 2.866, 18.942], [5.816, 10.239, 8.477], [1.142, 0.468, 6.289], [8.342, 6.565, 13.571], [9.658, 3.0, 8.729], [3.342, 0.656, 10.161], [2.437, 2.69, 6.295], [3.26, 3.211, 10.792], [10.167, 6.987, 8.475], [5.152, 6.333, 11.413], [4.325, 5.126, 12.09], [9.187, 8.95, 13.987], [7.506, 3.908, 5.381], [1.59, 8.492, 10.807], [6.271, 0.382, 9.897], [3.308, 9.922, 7.599], [5.193, 10.48, 13.942], [5.055, 7.336, 6.436], [0.467, 9.563, 10.126], [9.049, 7.318, 9.567], [6.067, 5.912, 10.141], [0.318, 6.63, 13.544], [9.547, 8.749, 10.132], [2.914, 4.449, 11.702], [1.452, 8.335, 6.695], [1.031, 9.946, 8.695], [2.478, 7.157, 10.376], [1.668, 6.887, 16.52], [5.306, 8.948, 6.213], [2.006, 5.695, 11.02], [6.474, 7.22, 15.252], [5.923, 6.235, 5.571], [10.247, 4.506, 8.881], [1.723, 9.815, 7.273], [6.281, 4.722, 6.142], [6.855, 5.044, 7.632], [4.933, 3.802, 6.214], [8.547, 2.899, 7.55], [9.44, 5.187, 6.477], [0.447, 2.175, 8.143], [0.943, 2.064, 6.574], [4.836, 10.209, 7.171], [2.339, 2.264, 13.712], [8.981, 1.136, 10.994], [9.348, 5.156, 18.998], [0.687, 9.298, 19.317], [0.628, 6.451, 24.556], [0.622, 8.892, 24.617], [9.377, 2.505, 24.194], [2.373, 6.5, 22.597], [4.123, 6.45, 24.554], [2.374, 1.252, 22.613], [2.373, 7.746, 24.186], [4.104, 4.116, 19.422], [0.597, 2.582, 20.584], [9.374, 9.225, 22.804], [2.211, 1.015, 12.758], [5.876, 2.504, 24.195], [4.08, 0.244, 20.837], [5.79, 1.558, 20.516], [5.565, 8.325, 19.419], [2.226, 6.693, 20.478], [5.871, 6.504, 22.596], [4.115, 2.836, 20.944], [0.626, 5.087, 23.079], [2.374, 3.97, 22.798], [7.625, 8.893, 24.619], [0.625, 3.649, 24.613], [7.541, 0.054, 20.985], [9.374, 7.748, 24.187], [7.631, 2.561, 20.708], [5.982, 0.43, 18.842], [0.5, 7.868, 20.828], [7.638, 5.32, 20.929], [5.76, 3.024, 18.991], [9.484, 6.555, 20.443], [4.124, 10.339, 23.095], [0.65, 0.086, 20.989], [9.377, 6.5, 22.6], [0.68, 3.998, 19.094], [7.626, 10.34, 23.097], [5.876, 3.975, 22.8], [7.626, 1.207, 24.572], [2.375, 2.502, 24.195], [0.624, 10.339, 23.096], [9.378, 3.97, 22.796], [7.628, 5.087, 23.076], [0.628, 1.205, 24.572], [4.123, 8.891, 24.615], [9.362, 1.383, 20.471], [4.126, 1.205, 24.571], [8.8, 1.553, 15.795], [7.676, 4.244, 17.008], [0.608, 3.634, 17.204], [2.361, 5.333, 19.022], [5.876, 9.229, 22.808], [7.628, 3.65, 24.61], [5.875, 1.256, 22.613], [5.874, 7.747, 24.186], [4.165, 5.7, 20.862], [7.797, 3.298, 15.299], [9.338, 10.33, 19.094], [4.124, 5.086, 23.078], [2.374, 9.225, 22.804], [7.89, 7.682, 19.934], [9.375, 1.251, 22.614], [2.526, 8.262, 19.32], [7.623, 6.452, 24.55], [1.96, 0.365, 18.812], [2.382, 1.491, 20.49], [0.647, 5.313, 20.93], [9.282, 2.568, 18.799], [4.124, 3.648, 24.611], [7.687, 3.866, 19.126], [7.366, 9.536, 19.171], [6.05, 6.698, 20.446], [4.12, 0.585, 16.273], [6.038, 6.949, 12.62], [7.814, 8.903, 11.984], [9.808, 4.853, 12.307], [1.189, 4.893, 15.345], [6.261, 1.907, 15.252], [3.999, 9.776, 18.178], [7.54, 10.287, 15.234], [5.998, 5.536, 18.841], [6.624, 4.708, 14.217], [9.366, 4.014, 14.26], [9.651, 7.223, 15.897], [1.351, 2.348, 14.943], [0.645, 9.346, 17.074], [3.893, 2.376, 14.211], [7.469, 9.059, 17.219], [0.39, 1.4, 16.785], [7.55, 6.706, 17.226], [3.739, 10.012, 12.083]]}, "structure_after_r2SCAN": {"cell_angstrom": [10.5, 10.5, 30.0], "elements": "O Si O Si O O Si Si O Si O Si O O O O Si O O O O Si Si O O O Si O O O O O Si O O O O Si O O O O Si O O Si Si Si O O O Si O O Si O O O O O O Si Si O O O O O Si Si Si Si O Hf O O Hf O O O Hf Hf O O O Hf O Hf O Hf O O Hf O O O O Hf O O O O O Hf Hf O O Hf Hf O O Hf Hf O Hf O O Hf O O O O O O O O Hf O Hf O Hf O O O O O O Hf O O O Hf Hf Hf O O Sr Pr Sr O Pr Pr O O O O O O O O Pr Pr Pr", "tags": "0011100001111100010101111001100101010111011010111111001101100000000000111122222221121211112122221211111121212222222221211112222111221212111121111111111111111111111", "positions_angstrom": [[10.264, 2.8, 5.658], [2.263, 7.018, 7.203], [2.102, 4.059, 12.893], [9.84, 7.891, 14.164], [4.072, 7.614, 10.981], [3.798, 2.827, 8.448], [10.419, 5.594, 7.698], [8.931, 3.667, 6.167], [3.517, 6.931, 6.2], [6.999, 6.642, 13.949], [5.702, 1.954, 10.008], [4.074, 2.215, 9.917], [9.277, 2.643, 10.26], [5.832, 9.971, 11.086], [2.628, 7.058, 8.783], [5.298, 7.05, 8.024], [6.586, 6.3, 8.616], [10.446, 8.255, 18.355], [7.691, 7.498, 8.681], [8.839, 6.373, 10.794], [1.378, 5.684, 7.02], [0.649, 8.458, 16.854], [5.036, 1.708, 14.86], [10.468, 0.406, 10.915], [8.393, 1.122, 12.451], [4.754, 1.205, 6.506], [3.985, 2.627, 6.843], [7.935, 0.468, 9.941], [2.71, 3.708, 18.879], [5.816, 10.239, 8.477], [1.142, 0.468, 6.289], [8.577, 6.98, 13.515], [9.658, 3.0, 8.729], [3.374, 0.862, 10.345], [2.437, 2.69, 6.295], [3.549, 3.48, 10.792], [10.167, 6.987, 8.475], [5.254, 6.521, 11.433], [4.403, 5.404, 12.23], [9.427, 9.378, 13.775], [7.506, 3.908, 5.381], [1.654, 8.59, 10.811], [6.282, 0.426, 9.883], [3.308, 9.922, 7.599], [5.412, 10.939, 13.866], [5.055, 7.336, 6.436], [0.484, 9.597, 10.142], [9.054, 7.328, 9.564], [6.07, 5.946, 10.149], [0.564, 7.059, 13.518], [9.588, 8.747, 10.135], [3.069, 4.65, 11.728], [1.452, 8.335, 6.695], [1.031, 9.946, 8.695], [2.58, 7.298, 10.367], [1.894, 7.63, 16.388], [5.306, 8.948, 6.213], [2.11, 5.855, 11.046], [6.714, 7.62, 15.169], [5.923, 6.235, 5.571], [10.247, 4.506, 8.881], [1.723, 9.815, 7.273], [6.281, 4.722, 6.142], [6.855, 5.044, 7.632], [4.933, 3.802, 6.214], [8.547, 2.899, 7.55], [9.44, 5.187, 6.477], [0.447, 2.175, 8.143], [0.943, 2.064, 6.574], [4.836, 10.209, 7.171], [2.518, 2.612, 13.82], [8.996, 1.191, 11.001], [9.418, 6.004, 18.912], [0.816, 10.101, 19.237], [0.743, 7.337, 24.484], [0.738, 9.779, 24.546], [9.492, 3.391, 24.123], [2.489, 7.386, 22.526], [4.238, 7.336, 24.483], [2.49, 2.139, 22.542], [2.489, 8.632, 24.115], [4.21, 4.949, 19.374], [0.705, 3.434, 20.524], [9.489, 10.111, 22.733], [2.318, 1.254, 13.032], [5.992, 3.391, 24.124], [4.194, 1.102, 20.729], [5.923, 2.399, 20.441], [5.715, 9.207, 19.36], [2.341, 7.535, 20.407], [5.986, 7.39, 22.525], [4.22, 3.694, 20.894], [0.742, 5.974, 23.008], [2.49, 4.857, 22.726], [7.741, 9.779, 24.548], [0.74, 4.536, 24.542], [7.687, 0.893, 20.88], [9.49, 8.635, 24.116], [7.744, 3.416, 20.657], [6.147, 1.295, 18.753], [0.604, 8.724, 20.755], [7.766, 6.212, 20.88], [5.861, 3.876, 18.94], [9.594, 7.396, 20.384], [4.24, 11.226, 23.024], [0.77, 0.933, 20.911], [9.493, 7.387, 22.529], [0.781, 4.846, 19.037], [7.741, 11.227, 23.026], [5.992, 4.862, 22.729], [7.741, 2.094, 24.501], [2.49, 3.389, 24.124], [0.74, 11.226, 23.025], [9.494, 4.857, 22.724], [7.743, 5.973, 23.005], [0.743, 2.092, 24.5], [4.238, 9.777, 24.544], [9.468, 2.2, 20.406], [4.241, 2.091, 24.499], [8.996, 2.101, 15.792], [7.799, 4.931, 16.958], [0.688, 4.453, 17.167], [2.467, 6.174, 18.958], [5.991, 10.115, 22.736], [7.744, 4.536, 24.539], [5.991, 2.143, 22.542], [5.989, 8.633, 24.115], [4.298, 6.572, 20.768], [7.983, 3.844, 15.342], [9.502, 11.167, 18.971], [4.24, 5.973, 23.007], [2.489, 10.112, 22.733], [8.043, 8.522, 19.748], [9.491, 2.138, 22.543], [2.663, 9.098, 19.268], [7.738, 7.339, 24.479], [2.062, 1.198, 18.737], [2.479, 2.345, 20.423], [0.748, 6.17, 20.849], [9.398, 3.381, 18.754], [4.239, 4.534, 24.54], [7.794, 4.689, 19.065], [7.523, 10.383, 18.987], [6.19, 7.567, 20.352], [4.319, 1.14, 16.172], [6.202, 7.21, 12.553], [7.855, 9.049, 11.94], [10.114, 5.239, 12.369], [1.568, 5.5, 15.354], [6.493, 2.403, 15.135], [4.15, 10.629, 18.214], [7.86, 10.884, 14.919], [6.208, 6.4, 18.758], [6.842, 5.079, 14.109], [9.585, 4.456, 14.324], [9.875, 7.854, 15.827], [1.677, 2.897, 15.127], [0.813, 10.082, 16.977], [4.12, 2.838, 14.078], [7.642, 9.799, 17.068], [0.494, 2.132, 16.899], [7.845, 7.441, 17.201], [3.811, 10.225, 12.268]]}, "notes_on_the_results": {"known_limit": "Where our DFT code holds a lanthanide's 4f shell in the core, it uses pslibrary's PAW files with an added f projector. That projector was set by agreement with VASP, so a repeat in VASP isn't wholly independent. "}, "run_times": ["melt and quench of 2 cells with the learned potential PET-MAD, 64 runs (163 atoms): 2,326 to 5,967 s each on 4 vCPUs (AMD EPYC, Intel Xeon).", "r²SCAN relaxation in our DFT code, 128 runs (163 atoms): 181 to 1,067 s each on 16 vCPUs (AMD EPYC, Intel Xeon).", "HSE06 single point in our DFT code, 4 runs (163 atoms): 485 to 1,467 s each on 16 vCPUs (AMD EPYC, Intel Xeon)."]}